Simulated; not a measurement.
{"formula": "Sr2BiSbO6", "space_group": "C2/m", "property": "Seebeck coefficient against doping and temperature", "of": {"carriers": "electrons"}, "method": {"name": "Boltzmann equation at a constant relaxation time, on r²SCAN's bands with spin–orbit coupling", "program": "The DFT code and BoltzTraP2 26.3.1", "known_error": "In our only tests with gaps over 1 eV in r²SCAN, on three oxides and TiCoSb, whose gaps reach 2.2 eV, it fell short of all 14 measured coefficients, typically by a third."}, "notes": ["BoltzTraP2 interpolated the bands from 461 k-points that symmetry leaves distinct, and misses further points near the edges by about 1 meV.", "Each mass is that of one parabolic band with as many electrons and the same conductivity or Seebeck coefficient.", "The values without an axis are for grains of all orientations side by side. In so low a symmetry the axes are the conductivity's principal ones, which are found anew at each doping and temperature.", "While one sign of carrier conducts, the coefficient depends on how the relaxation time changes with energy, and not on its length. The second set of values has scattering in proportion to the density of states, which in doped crystals missed measurements by more, nearly always falling short, and sometimes had the wrong sign.", "Doping only moves the Fermi level in the static crystal's bands, which is crude at 10²¹ per cm³. Phonon drag and polarons are left out, and whether the crystal can be so doped or so heated isn't calculated.", "The remaining notes are on the crystal's structure and ground state.", "With spin–orbit coupling a gap in r²SCAN is usually too narrow, so it needn't be nearer the real one than the gap without."], "caution": "Some of these results are doubtful; see the notes after them.", "values": {"net_doping_per_cm3": [1e+18, 1e+19, 1e+20, 1e+21], "seebeck_coefficient_microvolt_per_K": {"300 K": [-435, -248, -106, -49], "600 K": [-564, -369, -196, -90], "900 K": [-648, -451, -265, -121]}, "seebeck_coefficient_with_scattering_by_density_of_states_microvolt_per_K": {"300 K": [-353, -168, -53, 6], "600 K": [-463, -269, -102, -1], "900 K": [-534, -338, -154, -23]}, "seebeck_coefficient_by_axis_microvolt_per_K": {"best conducting": {"300 K": [-440, -252, -109, -47], "600 K": [-568, -372, -198, -88], "900 K": [-648, -451, -264, -119]}, "second": {"300 K": [-431, -244, -106, -53], "600 K": [-565, -370, -199, -95], "900 K": [-652, -455, -269, -125]}, "third": {"300 K": [-433, -246, -103, -48], "600 K": [-559, -364, -192, -87], "900 K": [-642, -446, -260, -119]}}, "conductivity_over_relaxation_time_1e18_per_ohm_m_s": {"300 K": [0.054, 0.53, 5.0, 37], "600 K": [0.049, 0.49, 4.6, 34], "900 K": [0.041, 0.41, 3.9, 30]}, "conductivity_over_relaxation_time_by_axis_1e18_per_ohm_m_s": {"best conducting": {"300 K": [0.058, 0.58, 5.7, 42], "600 K": [0.054, 0.54, 5.2, 38], "900 K": [0.046, 0.46, 4.4, 33]}, "second": {"300 K": [0.053, 0.52, 4.8, 37], "600 K": [0.047, 0.47, 4.5, 34], "900 K": [0.04, 0.4, 3.9, 30]}, "third": {"300 K": [0.051, 0.5, 4.6, 32], "600 K": [0.045, 0.45, 4.1, 29], "900 K": [0.037, 0.37, 3.5, 26]}}, "fermi_level_above_the_conduction_band_bottom_eV": {"300 K": [-0.06, 0.01, 0.11, 0.32], "600 K": [-0.19, -0.07, 0.08, 0.3], "900 K": [-0.36, -0.18, 0.02, 0.26]}, "conductivity_mass_in_electron_masses": {"300 K": [0.52, 0.53, 0.56, 0.76], "600 K": [0.58, 0.58, 0.61, 0.84], "900 K": [0.68, 0.68, 0.72, 0.95]}, "seebeck_mass_in_electron_masses": {"300 K": [0.63, 0.67, 0.83, 1.7], "600 K": [0.87, 0.88, 1.0, 1.6], "900 K": [1.1, 1.1, 1.2, 1.5]}, "highest_power_factor_over_relaxation_time_1e10_W_per_m_K2_s": {"300 K": 9.0, "600 K": 28, "900 K": 44}, "doping_at_that_power_factor_per_cm3": {"300 K": 1e+21, "600 K": 8e+20, "900 K": 8e+20}, "seebeck_coefficient_at_that_power_factor_microvolt_per_K": {"300 K": -49, "600 K": -97, "900 K": -136}, "with_a_coefficient_of_at_least_100_microvolt_per_K": {"highest_power_factor_over_relaxation_time_1e10_W_per_m_K2_s": {"300 K": 5.7, "600 K": 27}, "doping_at_that_power_factor_per_cm3": {"300 K": 1e+20, "600 K": 8e+20}, "seebeck_coefficient_at_that_power_factor_microvolt_per_K": {"300 K": -101, "600 K": -100}}, "gap_of_these_bands_eV": 2.31}, "structure": {"cell": {"a": 10.149, "b": 5.91, "c": 5.977, "beta": 124.51}, "sites": [["Sr", "4i", 0.246, 0, 0.7297], ["Bi", "2a", 0, 0, 0], ["Sb", "2d", 0, 0.5, 0.5], ["O", "4i", 0.2732, 0, 0.173], ["O", "8j", 0.0576, 0.2641, 0.3309]], "relaxed_in": "r²SCAN", "starting_structure": "a calculated one from the Alexandria database"}, "ground_state": {"method": "r²SCAN", "program": "dft", "energy_above_hull_meV_per_atom": 18, "magnetic_order": "none"}, "notes_on_the_results": {"notes": ["The bands have a gap of 2.31 eV, against a gap of 2.57 eV without spin–orbit coupling.", "Within 0.3 eV of their bottom, the conduction bands have minima at the zone-boundary point k = (0, 0, 0.5) (one valley), at the zone-boundary point k = (1, 0, −0.5) (one valley, 0.06 eV higher) and at the zone-boundary point k = (0.5, 0.5, 0) (2 valleys, 0.21 eV higher). Here k is in the reciprocal axes of the conventional cell. Valleys with a barrier of under 15 meV between them count as one.", "The highest power factor is sought among the dopings of 10¹⁷ to 10²¹ per cm³ that give the coefficient the carriers' own sign, and leave the Fermi level within 0.5 eV of the gap. At 300 K it is still rising at one of those limits. At 300 and 600 K its coefficient is under 100 μV/K in size, so the carriers' own conduction of heat would leave a poor thermoelectric.", "The remaining notes are on the crystal's structure and ground state.", "Another structure of this formula, one from Alexandria in space group P2_1/c, lies 13 meV per atom below the crystal.", "Without spin–orbit coupling, a wide gap in r²SCAN of an oxide of Bi is typically within about 10% of the measured edge of absorption."]}, "run_times": {"this_property": ["r²SCAN+SOC single point with band energies, 3 runs (10 atoms, 4×4×4 k-mesh): from 17 s (bands at 88 k-points) to 33 s (bands at 280 k-points) on 16 vCPUs (AMD EPYC), summing to 70 s.", "BoltzTraP2, band interpolation and Boltzmann transport (10 atoms, 2 bands, 461 irreducible k-points): 6 s on 4 vCPUs (Intel Xeon).", "BoltzTraP2, band interpolation and search for valleys (10 atoms, 2 bands, 461 irreducible k-points): 5 s on 4 vCPUs (Intel Xeon).", "Together these used 19 vCPU-minutes."]}}